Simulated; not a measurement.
{"formula": "ZrSiO4", "space_group": "I4_1/amd", "property": "a dopant's or impurity's charge states, levels and formation energy", "of": {"defect": "Zn on Zr's site"}, "series": ["Guests on Zr's site in ZrSiO4 (I4_1/amd)", "Zn on Zr's site in different crystals"], "results": {"r²SCAN": {"method": {"name": "r²SCAN supercell at one k-point, searched from several starting structures in PBEsol, corrected for its size, and set against HSE06's band edges, with the energies of the states that are stable or nearly so from a larger supercell of 252 atoms", "program": "VASP 6.6.1 for the supercells and the alignment of the band edges, and our DFT code for the host's permittivities, gap in HSE06 and competing phases, with our own scripts for the search, the relaxations and the size correction", "known_error": "As it's run here, against 16 measured levels of s and p elements on a site (12 in Si or Ge), this method was 0.09 eV off on average, or 7% of the gap (34% at worst), where guessing mid-gap is 31% off. That passed our mark. It gave no value for 2 more. The tests of the method as it's run here weren't blind: the calculation, and our rules for which values count, were refined after results on those cases had been seen, though nothing was fitted to them. Localised holes have come out as much as 0.8 eV too deep, which for Zn in Ga₂O₃ was 108% of the measured depth. Formation energies were checked only for 8 interstitial 3d metals in Si, and were 0.43 eV (16%) from measured ones on average, and mostly too low.", "formation_energies": "They are VASP's, all lowered by 0.06 eV, which is our DFT code's difference from it on single points at a charge of −2, each with its own elements. That is because VASP's PAW files here are lighter."}, "values": {"host_band_gap_in_HSE06_eV": 6.45, "stable_charges": [0, -1, -2], "further_charges_may_be_stable": true, "transition_levels": [{"charges": "0/-1", "above_valence_band_eV": null, "below_conduction_band_eV": null}, {"charges": "-1/-2", "rests_on": "the carrier's orbital in the distorted cell without it, which avoids self-interaction", "above_valence_band_eV": 1.49, "below_conduction_band_eV": 4.96, "kind": "hole localised at the defect"}], "formation_energy_with_fermi_level_at_valence_band_top_eV": {"0": 5.42, "-1": 6.11, "-2": 7.6}, "formation_energy_with_fermi_level_in_mid_gap_eV": 1.15, "growth_for_these_energies": {"favours_the_defect": "most", "chemical_potentials_from_elements_at_0_K_eV": {"Zn": -2.3, "Zr": -9.29}, "in_equilibrium_with": ["O₂ gas at 1000 K and 1 bar", "solid Zn₂SiO₄ from the Materials Project", "solid SiO₂ from the Materials Project"]}, "unpaired_electrons": {"0": 0, "-1": 1, "-2": 0}, "capture_of_a_carrier": {"charge_before": -1, "captures": "electron", "zero_phonon_line_eV": 4.96, "relaxation_energy_eV": 1.13, "mean_phonon_energy_meV": 73, "huang_rhys_factor": 15.5, "classical_barrier_to_nonradiative_capture_eV": 3.23, "emission_peak_if_radiative_eV": 3.83, "emission_width_at_300_K_eV": 0.72}}, "bader_charges": {"method": "Bader's partition of r²SCAN's density in our DFT code, on VASP's structures and spins, in units of e. They are usually much smaller than formal charges.", "by_the_cell's_charge": {"0": {"guest": 1.47, "atom_that_it_replaces": 2.77, "nearest_neighbours": [{"element": "O", "count": 6, "mean_charge": -1.41, "in_the_perfect_crystal": -1.52}]}, "−2": {"guest": 1.48, "atom_that_it_replaces": 2.77, "nearest_neighbours": [{"element": "O", "count": 8, "mean_charge": -1.53, "in_the_perfect_crystal": -1.52}]}}}, "second_code": {"method": "Our DFT code repeated the stable states in r²SCAN as single points on VASP's structures and spins, with its own PAW files and its own energies of the elements. It then searched each for a lower electronic state, with the spin free and the atoms held. The structures, the band edges, any change in a larger supercell and any hydrogen-like estimate are taken from the first calculation, so those aren't checked. For a localised carrier only the closed shell at its structure was repeated, since its energy is taken from that.", "levels_above_valence_band": {"(−1/−2)": {"VASP_eV": 1.49, "dft_eV": 1.49, "difference_as_percent_of_the_gap": 0.1}}, "formation_energy_from_the_elements_in_mid_gap": {"VASP_eV": 8.2, "dft_eV": 8.14, "difference_as_percent": -0.7}, "search_by_charge": {"0": "It found no state more than 0.05 eV lower.", "−2": "It found no state more than 0.05 eV lower."}}}, "HSE06": {"method": {"name": "HSE06 supercell at one k-point, with the atoms relaxed from where r²SCAN left them after a search in PBEsol, and corrected for its size, with r²SCAN's changes of energy in a larger supercell of 252 atoms", "program": "Our DFT code, after the semilocal runs in VASP 6.6.1, with our own scripts for the search, the relaxations and the size correction", "known_error": "As it's run here, against 18 measured levels of s and p elements on a site (13 in Si or Ge), this method was 0.08 eV off on average, or 9% of the gap (36% at worst), and mostly too high, where guessing mid-gap is 32% off. That passed our mark. The tests of the method as it's run here weren't blind: the calculation, and our rules for which values count, were refined after results on those cases had been seen, though nothing was fitted to them. It usually binds a localised hole less deeply than the study in r²SCAN does."}, "values": {"host_band_gap_eV": 6.46, "stable_charges": [0, -2], "further_charges_may_be_stable": true, "transition_levels": [{"charges": "0/-2", "above_valence_band_eV": 1.2, "below_conduction_band_eV": 5.25}]}}, "DD-RSH-CAM": {"method": {"name": "DD-RSH-CAM supercell at one k-point, with the atoms relaxed from where r²SCAN left them after a search in PBEsol, and corrected for its size, with r²SCAN's changes of energy in a larger supercell of 252 atoms", "program": "Our DFT code, after the semilocal runs in VASP 6.6.1, with our own scripts for the search, the relaxations and the size correction", "known_error": "As it's run here, against 16 measured levels of s and p elements on a site (13 in Si or Ge), this method was 0.10 eV off on average, or 10% of the gap (42% at worst), and mostly too high, where guessing mid-gap is 31% off. That passed our mark. It gave no value for 2 more. The tests of the method as it's run here weren't blind: the calculation, and our rules for which values count, were refined after results on those cases had been seen, though nothing was fitted to them. Localised holes have come out over 1 eV too deep, which for Li in MgO is over 150% of the measured depth."}, "values": {"host_band_gap_eV": 8.0, "stable_charges": [0, -2], "further_charges_may_be_stable": true, "transition_levels": [{"charges": "0/-2", "above_valence_band_eV": 2.25, "below_conduction_band_eV": 5.74}]}}}, "agreement": "The functionals r²SCAN, HSE06 and DD-RSH-CAM agree that this defect can turn negative (an acceptor level), but not on its charges: in r²SCAN it is stable at a charge of 0, −1 and −2; in HSE06 and DD-RSH-CAM at 0 and −2. A level counts here however deep it is, and needn't dope the crystal. Further charges may be stable in each. The one level that can be compared is (0/−2): HSE06 and DD-RSH-CAM put it 19% and 28% of the way up their gaps, and differ by 9% of the gap. Levels that aren't settled in r²SCAN are left out of this comparison, and may differ more. These results aren't independent: the hybrids start from r²SCAN's structures and spins, or from each other's, and try no other charge, and r²SCAN takes HSE06's band edges.", "formation_energy_from_the_elements_in_mid_gap": {"about": "The guest comes from its element at 0 K, and any atom that it replaces returns to its own, so no compound limits their chemical potentials. The Fermi level is in the middle of HSE06's gap, and each method has its own lowest charge there. The elements have r²SCAN's structures and magnetic orders in each method, but for weak moments and moves worth under 0.05 eV, and any change that r²SCAN found in a larger supercell is added in each. Unless it's noted otherwise, the r²SCAN and rev-vdW-DF2 values are VASP's, shifted by our DFT code's difference from it on single points in r²SCAN. The HSE06 value comes from the same code and supercells as its levels, with no dispersion forces. The rev-vdW-DF2 value comes from single points in VASP on r²SCAN's structures and spins, at each charge within 0.5 eV of the lowest in r²SCAN. HSE06's and rev-vdW-DF2's formation energies haven't been checked against measurements. HSE06's value rests on elemental Zr, and a hybrid is poorly suited to a metal with partly filled d bands.", "r²SCAN": {"program": "VASP, shifted towards our DFT code", "charge": -2, "energy_eV": 8.14}, "HSE06": {"program": "our DFT code", "charge": -2, "energy_eV": 8.03, "by_charge_with_fermi_level_at_valence_band_top_eV": {"0": 12.08, "−2": 14.49}}, "rev-vdW-DF2": {"program": "VASP, shifted towards our DFT code", "charge": -2, "energy_eV": 7.77}, "agreement": {"on_the_sign": "they agree", "spread_eV": 0.37, "spread_as_percent_of_the_mean_size": 5}}, "explaining_quantities": {"about": "These are for the first supercell, and the charges that came out stable, except those whose energy is only an estimate. Each functional relaxes from the last one's structure, and stops once it's predicted to gain under 8 meV more (16 in r²SCAN, after its first step), so distances may be a few hundredths of an Å off its own minimum, or still the last one's. One k-point can split bonds that should be equal, by as much as 6% for a soft centre in a narrow gap, and so a splitting of that size doesn't show a real distortion. A guest's move off its site may be false too. Orbitals are Kohn–Sham ones at the supercell's one k-point, which misses the band edges, and count from that functional's own valence-band top with no correction for the cell's charge, so they aren't transition levels. The nearest atoms needn't all be bonded.", "host_band_edges_on_r²SCAN's_structure_with_the_mean_potentials_aligned": {"r²SCAN": {"valence_band_top_eV": 0.0, "conduction_band_bottom_eV": 5.23}, "HSE06": {"valence_band_top_eV": -0.82, "conduction_band_bottom_eV": 5.63}}, "host_static_permittivity_in_r²SCAN_principal_values": [11.9, 12.6, 12.6], "r²SCAN": {"moments_and_shares": "within VASP's atomic spheres", "nearest_atoms_of_the_replaced_atom_Å": {"O": [2.13, 2.13, 2.13, 2.13, 2.28, 2.28, 2.28, 2.28]}, "by_charge": {"0": {"nearest_atoms_Å": {"O": [2.0, 2.03, 2.1, 2.19, 2.22, 2.3, 2.64, 2.64]}, "guest_off_its_site_Å": 0.34, "largest_move_of_a_host_atom_Å": 0.89, "the_cell's_moment_μB": 0, "highest_filled_orbital": {"eV": 0.08, "percent_on_the_guest": 1}, "lowest_empty_orbital": {"eV": 3.26, "percent_on_the_guest": 0}}, "-1": {"nearest_atoms_Å": {"O": [2.06, 2.14, 2.15, 2.16, 2.28, 2.29, 2.41, 2.68]}, "guest_off_its_site_Å": 0.15, "largest_move_of_a_host_atom_Å": 0.27, "percent_of_the_trapped_carrier_on_the_guest": 1}, "-2": {"no_atom_moved_in_this_functional": true, "nearest_atoms_Å": {"O": [2.12, 2.12, 2.12, 2.12, 2.43, 2.43, 2.44, 2.44]}, "guest_off_its_site_Å": 0.0, "largest_move_of_a_host_atom_Å": 0.16, "the_cell's_moment_μB": 0, "highest_filled_orbital": {"eV": 0.15, "percent_on_the_guest": 0}, "lowest_empty_orbital": {"eV": 5.26, "percent_on_the_guest": 0}}}}, "HSE06": {"moments_and_shares": "Hirshfeld's and Voronoi's, in our DFT code", "nearest_atoms_of_the_replaced_atom_Å": {"O": [2.14, 2.14, 2.14, 2.14, 2.27, 2.27, 2.27, 2.27]}, "by_charge": {"0": {"nearest_atoms_Å": {"O": [2.0, 2.04, 2.08, 2.23, 2.24, 2.3, 2.64, 2.66]}, "guest_off_its_site_Å": 0.35, "largest_move_of_a_host_atom_Å": 0.95, "the_cell's_moment_μB": 0, "highest_filled_orbital": {"eV": 0.07, "percent_on_the_guest": 0}, "lowest_empty_orbital": {"eV": 5.61, "percent_on_the_guest": 0}}, "-2": {"nearest_atoms_Å": {"O": [2.14, 2.14, 2.14, 2.14, 2.42, 2.43, 2.43, 2.43]}, "guest_off_its_site_Å": 0.0, "largest_move_of_a_host_atom_Å": 0.16, "the_cell's_moment_μB": 0, "highest_filled_orbital": {"eV": 0.11, "percent_on_the_guest": 0}, "lowest_empty_orbital": {"eV": 6.46, "percent_on_the_guest": 0}}}}, "DD-RSH-CAM": {"moments_and_shares": "Hirshfeld's and Voronoi's, in our DFT code", "nearest_atoms_of_the_replaced_atom_Å": {"O": [2.14, 2.14, 2.14, 2.14, 2.27, 2.27, 2.27, 2.27]}, "by_charge": {"0": {"nearest_atoms_Å": {"O": [2.01, 2.04, 2.06, 2.22, 2.27, 2.3, 2.64, 2.69]}, "guest_off_its_site_Å": 0.36, "largest_move_of_a_host_atom_Å": 1.0, "the_cell's_moment_μB": 0, "highest_filled_orbital": {"eV": 0.06, "percent_on_the_guest": 0}, "lowest_empty_orbital": {"eV": 7.57, "percent_on_the_guest": 0}}, "-2": {"nearest_atoms_Å": {"O": [2.16, 2.16, 2.17, 2.17, 2.42, 2.42, 2.42, 2.42]}, "guest_off_its_site_Å": 0.0, "largest_move_of_a_host_atom_Å": 0.16, "the_cell's_moment_μB": 0, "highest_filled_orbital": {"eV": 0.13, "percent_on_the_guest": 0}, "lowest_empty_orbital": {"eV": 7.99, "percent_on_the_guest": 0}}}}}, "structure": {"host": {"relaxed_in": "r²SCAN", "relaxed_by": "our DFT code", "origin_choice": 2, "cell": {"a": 6.623, "c": 5.988}, "sites": [["Zr", "4a", 0, 0.75, 0.125], ["Si", "4b", 0, 0.25, 0.375], ["O", "16h", 0, 0.066, 0.1958]], "starting_structure": "a measured one from the Crystallography Open Database"}, "defect_in_r²SCAN": {"supercell_vectors_Å": [[6.623, -6.623, 5.988], [6.623, 6.623, 5.988], [-6.623, -6.623, 5.988]], "the_16_nearest_atoms_from_the_guest_by_charge_Å": {"0": [["O", -1.9, 0.13, -0.63], ["O", 0.24, -2.01, 0.16], ["O", -1.04, 0.09, 1.83], ["O", 0.18, 2.18, 0.12], ["O", 1.78, 0.49, -1.23], ["O", 1.52, 0.08, 1.73], ["O", 0.84, 1.17, -2.21], ["O", 0.14, -1.28, -2.3], ["Si", 0.27, 0.08, 2.76], ["Si", 0.32, -0.08, -3.29], ["Zr", -3.05, 0.11, 1.27], ["Si", 0.24, -3.19, 1.26], ["Si", -3.08, 0.09, -1.71], ["Si", 0.21, 3.35, 1.24], ["Zr", 0.22, -3.22, -1.71], ["O", -3.09, -1.98, 0.84]], "-1": [["O", 0.01, -2.04, 0.26], ["O", -2.07, 0.07, -0.54], ["O", 2.08, 0.08, -0.54], ["O", 0.01, 2.15, 0.18], ["O", -1.26, 0.06, 1.89], ["O", 1.28, 0.06, 1.89], ["O", 0.02, -1.16, -2.11], ["O", -0.07, 1.37, -2.31], ["Si", 0.01, 0.05, 2.86], ["Si", 0.0, -0.02, -3.2], ["Si", 0.01, -3.22, 1.35], ["Zr", -3.25, 0.06, 1.33], ["Zr", 3.27, 0.07, 1.33], ["Si", 0.01, 3.31, 1.31], ["Zr", 0.01, -3.2, -1.6], ["Si", -3.27, 0.06, -1.62]], "-2": [["O", 0.0, 2.08, 0.39], ["O", 2.08, 0.0, -0.38], ["O", -2.08, 0.0, -0.38], ["O", 0.0, -2.09, 0.38], ["O", 0.0, 1.29, -2.06], ["O", 1.29, 0.0, 2.06], ["O", -1.3, 0.0, 2.06], ["O", 0.0, -1.3, -2.07], ["Si", 0.0, 0.0, -3.0], ["Si", 0.0, 0.0, 3.0], ["Zr", 0.0, 3.25, -1.48], ["Zr", 3.26, 0.0, 1.49], ["Zr", -3.26, 0.0, 1.49], ["Zr", 0.0, -3.26, -1.48], ["Si", 0.0, 3.27, 1.48], ["Si", 3.27, 0.0, -1.48]]}}}, "notes": {"on all the methods": ["Charges from 0 to −4 were calculated, in a supercell of 96 atoms whose images lie 11.1 Å apart. There, at one mean-value k-point, away from Γ, VASP relaxed 40 defect structures with PBEsol, and then, with r²SCAN, the best at each charge that the defect held. A relaxation stops, often at its first step in the second functional, once it is predicted to gain under 4 meV more in the first or 8 meV in the second (16 after its first step), and that gain is counted. One that runs out of steps may have up to 50 meV left. The size correction (after Kumagai and Oba) uses a static permittivity of 11.9 to 12.6 by axis. Of the structures in PBEsol, 16 began from random distortions, at charges of 0 and −2, and seven of these came to no usable end. Where PBEsol left other forms near the best there, the lowest few were relaxed in r²SCAN too. Last, two in PBEsol began from the best structure of a nearby charge. That stage found no clearly lower state that is counted.", "At a charge of 0 at least one starting structure didn't settle, or moved atoms too far out for this cell, and is left out. No run was made at a positive charge, since the search stops where PBEsol shows no level of the defect's own for more holes, so such a state isn't ruled out.", "This Zn has no valence electron left to give once the defect's charge is −2, so at 0 the further holes are on the host's atoms.", "Only the nearest neighbours are listed, so longer bonds may be left out.", "Every value leaves out spin–orbit coupling, which in r²SCAN hardly changes the host's gap.", "The host was relaxed with its symmetry kept. On a coarser k-mesh that both codes took, VASP's gap with the supercell's PAW files differs from our DFT code's in HSE06 by +0.007 eV (+0.1%), and in DD-RSH-CAM by +0.024 eV (+0.3%).", "DD-RSH-CAM's share of exact exchange comes from the electronic permittivity in r²SCAN, and wasn't made self-consistent. Fitted to the screening in the random-phase approximation on r²SCAN's bands, its inverse range is 1.47 Å⁻¹.", "The search can still miss a lower structure. In 91 settled defects of a random sample, twelve further random starting structures at each charge that they held lowered the least energy at some Fermi level by over 0.1 eV in 11, in r²SCAN's first supercell. The median of those falls was 0.4 eV (17% of the gap), and the largest 1.9 eV. Counting unstable charges too, 27 of 424 states fell by over 0.1 eV. This record's values include no such further random structures.", "To scale any error here, 0.1 eV is 1.6% of this crystal's gap in HSE06. The tests and other runs of ours that the methods' notes cite mostly used earlier builds of the programs."], "on r²SCAN": ["Aligned by the mean electrostatic potential, HSE06's valence-band top lies 0.82 eV below r²SCAN's, and its conduction-band bottom 0.40 eV above r²SCAN's, whose gap is 5.23 eV with the supercell's settings. Unless it is said below, a deep level stays put while those edges move, so its depth changes by that edge's shift.", "With r²SCAN, VASP also relaxed the states that are stable or nearly so in a larger supercell, of 252 atoms whose images lie 14.5 Å apart, and corrected them likewise. That changed their energies by −0.01 eV at 0, +0.01 eV at −1 with the hole trapped and +0.01 eV at −2. The results include those changes, while the structures and the relaxation that follows a capture are the first cell's. Any other charge takes the change of the nearest one that was repeated without a trapped carrier. Counting from the valence-band top, the first cell alone gave (0/−1) unsettled at 0.67 eV; (−1/−2) at 1.49 eV.", "The level (0/−1) isn't settled, since if the localised hole comes out too deep, it comes out too near the valence band. The crossing (0/−2) doesn't depend on that, and lies 1.09 eV above the valence-band top. At the level (−1/−2) the hole is localised on a single O (one with 1 Si and 1 Zr neighbours). Its energy is taken from the orbital that it empties, in the distorted cell with that orbital filled, since r²SCAN would spread it out, and moves with the valence-band top from r²SCAN to HSE06.", "At a charge of −2, it has 8 O at 2.12 to 2.44 Å, where Zr had 8 O at 2.14 to 2.27 Å. At a charge of 0, it has 6 O at 2.00 to 2.30 Å, where Zr had 8 O at 2.14 to 2.27 Å (of which 2 O are now 2.64 Å away), and lies 0.3 Å off the site, and one O atom has moved 0.9 Å off its site, and two O have formed a bond of 1.51 Å. At a charge of −1 the defect has the localised hole. 69% of its orbital is on one O, with 15% in all on two more O nearby. The first O's bond to Si, of 1.60 Å, lengthens by 0.05 Å, and its bond to Zr, of 2.05 Å, lengthens by 0.14 Å.", "At a charge of −1 the defect can capture an electron from the conduction-band bottom, which frees 4.96 eV. The atoms then move, by 2.2 amu^½ Å in mass-weighted distance, and give 1.13 eV to phonons, so the emission peaks at 3.83 eV. Of that relaxation, 0.34 eV is the correction for the cell's size, mostly for the ions' polarisation beyond it. The motion and its forces are only those within the cell. By the forces that set off that motion, the phonons' mean energy is 73 meV, and so the Huang–Rhys factor is 15. That makes the band 0.68 eV wide at half its height in the cold, and 0.72 eV at 300 K. The two states' parabolas cross 3.2 eV up, which is the classical barrier to capture without light. Any error in HSE06's gap passes into these energies. Stiff modes rule the phonons' mean energy, so the Huang–Rhys factor is a lower bound. The electron is taken from its band's edge, though by this method it first traps itself in this crystal, by 0.57 eV, which would lower the zero-phonon line by as much. In our tests of an earlier version of this method in GaN, emission peaks were 0.15 to 0.9 eV too low, or 4 to 26% of its gap.", "By this method a hole also traps itself in the perfect crystal, by 0.32 eV, so no more than the rest of its depth binds it to the defect.", "These numbers aren't settled, and are only for information. Counted from the valence-band top, the runs put the level (0/−1) at 0.69 eV.", "O₂ is taken as no richer than at 1000 K and 1 bar, and all else is at 0 K. With the Fermi level less than 2.65 eV below the conduction-band bottom its energy is below zero, so it would form until it had pushed the Fermi level back.", "The charge −1 may not be stable, since its hole moves with a band edge that may lie far beyond HSE06's. HSE06 often makes so wide a gap too narrow, by a few tenths of an eV or, in the widest, by over 2 eV, so levels may lie further from one edge or both than is given, and one just inside the true gap may be missed. The edges' error also passes into the formation energies of charged states, and of those with a shallow or localised carrier.", "The chemical potentials rest on energies at 0 K in r²SCAN, by our DFT code, of the elements, the host and any competing phases, each relaxed within its symmetry and searched for lower magnetic states in small cells. Those phases were picked from lists of known and predicted crystals by earlier calculations and learned potentials' estimates, so one may have been missed. Unmeasured cells that seem to be only the host with a little of the guest weren't counted.", "Between the charges 0 and −2 this Zn's Bader charge changes by only 0.01 e, so the carriers that make that difference probably lie mostly on the host's atoms."], "on HSE06": ["Our DFT code then relaxed the perfect cell and four of the defect's structures in HSE06, on the same lattice. The perfect cell's atoms moved by up to 0.01 Å, which gained 0.02 eV, and the defect's structures were given the same moves beforehand. The valence-band top and the gap of 6.46 eV are HSE06's by our DFT code for the crystal's own cell, whose atoms were relaxed likewise, but on a k-mesh and with its symmetry kept. That widened the gap by 0.01 eV.", "At each structure's end our DFT code searched for a lower electronic state, with the net spin free. The atoms were held in that search, so it can miss a state that is lower only once they have moved. For the states that count it found none more than 0.03 eV lower.", "With r²SCAN, VASP also relaxed the states that are stable or nearly so in a larger supercell, of 252 atoms whose images lie 14.5 Å apart, and corrected them likewise. That changed their energies by −0.01 eV at 0, +0.01 eV at −1 and +0.01 eV at −2. HSE06 wasn't run in that cell, and its energies at those charges are given the same changes. Any other charge takes the change of the nearest one that was repeated without a trapped carrier. Where its own hole is spread and not trapped, that state takes the change of the one without it.", "As the Fermi level rises through the gap, the defect's charge goes from 0 to −2. (0/−2) lies 1.20 eV above the valence-band top and 5.25 eV below the conduction-band bottom. It takes more than one electron at once (negative U), and there the charge −1 lies 0.22 eV higher. No positive state was found to be stable in the gap.", "Counting from the valence-band top, the study from r²SCAN's energies, in HSE06's gap of 6.45 eV on r²SCAN's structure, has (0/−1) unsettled at 0.69 eV; (−1/−2) at 1.49 eV. That study's energy at a charge of −1 isn't plain r²SCAN's, whose self-interaction tends to spread a carrier. The trapped hole's energy is taken from its orbital, as calculated in the same structure without that carrier.", "At a charge of −2, it has 8 O at 2.14 to 2.43 Å, where Zr had 8 O at 2.14 to 2.27 Å. At a charge of 0, it has 6 O at 2.00 to 2.30 Å, where Zr had 8 O at 2.14 to 2.27 Å (of which 2 O are now 2.65 Å away), and lies 0.4 Å off the site, and one O atom has moved 1.0 Å off its site, and two O have formed a bond of 1.45 Å.", "The defect's own relaxation in HSE06 gained 0.07 eV at 0, 0.02 eV at −1 and 0.02 eV at −2. With self-interaction taken out, the study in r²SCAN traps a hole 1.49 eV from the valence-band top, at a charge of −1. Methods can differ by half an eV or more on such a carrier, even on one structure.", "The following capture's numbers are only for information, and aren't settled, since one of its two states isn't counted as stable. At a charge of 0 the defect can capture an electron from the conduction-band bottom, which frees 5.04 eV. The atoms then move, by 6.5 amu^½ Å in mass-weighted distance, and give 4.63 eV to phonons, so the emission peaks at 0.41 eV. Of that relaxation, 0.32 eV is the correction for the cell's size, mostly for the ions' polarisation beyond it. The motion and its forces are only those within the cell. By the forces that set off that motion, the phonons' mean energy is 74 meV, and so the Huang–Rhys factor is 63. That makes the band 1.38 eV wide at half its height in the cold, and 1.46 eV at 300 K. The two states' parabolas cross 0.01 eV up, which is the classical barrier to capture without light. Any error in HSE06's gap passes into these energies. This capture is at the level (0/−1), 1.42 eV above the valence-band top and 5.04 eV below the conduction-band bottom. That isn't among the levels above, since the state at a charge of −1 misses being stable by 0.22 eV where it comes nearest. In that state, with one unpaired electron and 68% of the atoms' spin on one O, it has 7 O at 2.07 to 2.42 Å, where Zr had 8 O at 2.14 to 2.27 Å (of which 1 O is now 2.69 Å away).", "HSE06 often makes so wide a gap too narrow, by a few tenths of an eV or, in the widest, by over 2 eV, so levels may lie further from one edge or both than is given, and one just inside the true gap may be missed."], "on DD-RSH-CAM": ["Our DFT code then relaxed the perfect cell and four of the defect's structures in DD-RSH-CAM, on the same lattice. The perfect cell's atoms moved by up to 0.01 Å, which gained 0.13 eV, and the defect's structures were given the same moves beforehand. The valence-band top and the gap of 8.00 eV are DD-RSH-CAM's by our DFT code for the crystal's own cell, whose atoms were relaxed likewise, but on a k-mesh and with its symmetry kept. That narrowed the gap by 0.01 eV. DD-RSH-CAM's share of exact exchange falls from 100% at short range to 26% at long range, which is the inverse of the crystal's electronic permittivity, and is half way between at 0.3 Å. Where a band edge is made of d levels whose shell isn't full, DD-RSH-CAM's gap can be far too wide: by 1 to 3 eV in the monoxides from MnO to NiO (Liu et al., 2020, J. Phys.: Condens. Matter 32, 015502). In our tests it is 0.7 eV too wide in TiO₂, whose shell is empty, and in LiCoO₂, whose cobalt has no moment, it is 6.5 eV where HSE06 gives 4.2.", "At each structure's end our DFT code searched for a lower electronic state, with the net spin free. The atoms were held in that search, so it can miss a state that is lower only once they have moved. For the states that count it found none more than 0.03 eV lower.", "With r²SCAN, VASP also relaxed the states that are stable or nearly so in a larger supercell, of 252 atoms whose images lie 14.5 Å apart, and corrected them likewise. That changed their energies by −0.01 eV at 0, +0.01 eV at −1 and +0.01 eV at −2. DD-RSH-CAM wasn't run in that cell, and its energies at those charges are given the same changes. Any other charge takes the change of the nearest one that was repeated without a trapped carrier. Where its own hole is spread and not trapped, that state takes the change of the one without it.", "As the Fermi level rises through the gap, the defect's charge goes from 0 to −2. (0/−2) lies 2.25 eV above the valence-band top and 5.74 eV below the conduction-band bottom. It takes more than one electron at once, but there the charge −1 lies 0.09 eV higher, so near that a negative U isn't shown. No positive state was found to be stable in the gap.", "Counting from the valence-band top, the study from r²SCAN's energies, in HSE06's gap of 6.4 eV, has (0/−1) unsettled at 0.69 eV; (−1/−2) at 1.49 eV. That puts (−1/−2) 4.96 eV below HSE06's conduction-band bottom. That study's energy at a charge of −1 isn't plain r²SCAN's, whose self-interaction tends to spread a carrier. The trapped hole's energy is taken from its orbital, as calculated in the same structure without that carrier.", "At a charge of −2, it has 8 O at 2.16 to 2.42 Å, where Zr had 8 O at 2.15 to 2.26 Å. At a charge of 0, it has 6 O at 2.01 to 2.30 Å, where Zr had 8 O at 2.15 to 2.26 Å (of which 2 O are now 2.64 to 2.69 Å away), and lies 0.4 Å off the site, and one O atom has moved 1.0 Å off its site, and two O have formed a bond of 1.43 Å.", "The defect's own relaxation in DD-RSH-CAM gained 0.18 eV at 0, 0.08 eV at −1 and 0.05 eV at −2. With self-interaction taken out, the study in r²SCAN traps a hole 1.49 eV from the valence-band top, at a charge of −1. Methods can differ by half an eV or more on such a carrier, even on one structure.", "The following capture's numbers are only for information, and aren't settled, since one of its two states isn't counted as stable. At a charge of 0 the defect can capture an electron from the conduction-band bottom, which frees 5.65 eV. The atoms then move, by 6.8 amu^½ Å in mass-weighted distance, and give 5.16 eV to phonons, so the emission peaks at 0.49 eV. Of that relaxation, 0.32 eV is the correction for the cell's size, mostly for the ions' polarisation beyond it. The motion and its forces are only those within the cell. By the forces that set off that motion, the phonons' mean energy is 64 meV, and so the Huang–Rhys factor is 81. That makes the band 1.35 eV wide at half its height in the cold, and 1.47 eV at 300 K. The two states' parabolas cross 0.01 eV up, which is the classical barrier to capture without light. Any error in DD-RSH-CAM's gap passes into these energies. This capture is at the level (0/−1), 2.34 eV above the valence-band top and 5.65 eV below the conduction-band bottom. That isn't among the levels above, since the state at a charge of −1 misses being stable by 0.09 eV where it comes nearest. In that state, with one unpaired electron and 80% of the atoms' spin on one O, it has 7 O at 2.07 to 2.43 Å, where Zr had 8 O at 2.15 to 2.26 Å (of which 1 O is now 2.74 Å away)."]}, "run_times": ["HSE06 single point, with a search for lower states, in our DFT code, 2 runs (96 atoms): 1,057 to 1,209 s each on 8 vCPUs (Intel Xeon).", "HSE06 relaxation, with a search for lower states, in our DFT code, 6 runs (96 atoms): 445 to 3,779 s each on 8 vCPUs (AMD EPYC, Intel Xeon).", "HSE06 band edges of the host in our DFT code (12 atoms): 14 s on 16 vCPUs (AMD EPYC).", "HSE06 relaxation of the host's own cell in our DFT code (12 atoms): 37 s on 8 vCPUs (Intel Xeon).", "HSE06 band edges of the host in our DFT code (12 atoms): 145 s on 8 vCPUs (Intel Xeon).", "DD-RSH-CAM single point, with a search for lower states, in our DFT code, 2 runs (96 atoms): 566 to 1,431 s each on 8 vCPUs (AMD EPYC).", "DD-RSH-CAM relaxation, with a search for lower states, in our DFT code, 6 runs (96 atoms): 405 to 5,819 s each on 8 vCPUs (AMD EPYC, Intel Xeon).", "DD-RSH-CAM band edges of the host in our DFT code (12 atoms): 18 s on 16 vCPUs (AMD EPYC).", "DD-RSH-CAM relaxation of the host's own cell in our DFT code (12 atoms): 68 s on 8 vCPUs (AMD EPYC).", "DD-RSH-CAM band edges of the host in our DFT code (12 atoms): 216 s on 8 vCPUs (Intel Xeon).", "HSE06 single point of a reference in our DFT code, 2 runs (2 atoms): 28 to 41 s each on 8 vCPUs (AMD EPYC).", "r²SCAN single point, with a search for lower states, in our DFT code, 4 runs (96 atoms): 83 to 206 s each on 8 vCPUs (AMD EPYC, Intel Xeon).", "r²SCAN single point of a reference in our DFT code, 2 runs (2 atoms): 6 to 8 s each on 8 vCPUs (AMD EPYC)."]}